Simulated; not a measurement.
{"fragment": "TaI5", "formula": "TaI5", "covered_by": "CH3CH(CH2)CH3*, 5 in the cell, or 3.6 a nm²", "abbreviations": {"CH3CH(CH2)CH3": "isobutyl, C4H9"}, "face": "Al₃Ta(110)", "about": "Part of a network of reactions for the thermal atomic layer deposition of Al3Ta on itself. The slab was cut from the crystal at rev-vdW-DF2's lattice (a = 3.846, c = 8.550 Å), and is 8.1 Å thick, with its lowest 57% of atoms held and Al outermost. In rev-vdW-DF2 it had the lowest surface energy of 23 endings of 9 low-index faces that aren't polar, each in its smallest cell, at chemical potentials midway between those of the film's equilibria with its two neighbouring solids. In rev-vdW-DF2's tests of this slab with Cl, CO and an adatom, a finer k-mesh than the energies' moved an energy of adsorption by up to 0.01 eV (0.7%), a wider cell (where the site was the same) by 0.01 eV (0.6%), and more held layers by 0.04 eV (2.3%), where the percentages are of those energies' mean size.", "method": "Plane-wave PAW DFT in our DFT code. rev-vdW-DF2 made the structures and vibrations, from starts that learned potentials proposed, and r²SCAN+rVV10, optB88-vdW and RPBE are single points on those structures. optB88-vdW is close kin to rev-vdW-DF2, so their agreement shows little. RPBE has no dispersion, so it binds large fragments too weakly, to the slab and to each other. A star marks what is adsorbed. Energies are electronic, with no zero-point energy unless they say so. PET-MAD ran with D3 dispersion. The slab is Al66Ta18, with its lowest 48 atoms held, in a cell of 1.40 nm² by 30 Å, with a dipole correction. Its k-mesh is 2×2 shifted for structures and 3×3 for energies, which are extrapolated from a Gaussian smearing of 0.2 eV. Each energy had a search for lower electronic states. rev-vdW-DF2's also tested for a magnet, and the other methods have spin only where it found one. In a bond or a structure the slab's atoms are marked (s) and the layer's (l), and z is from the slab's highest atom under the layer alone. Atoms count as bonded within 1.22 times the sum of their covalent radii plus 0.1 Å, and hollows of different stacking aren't told apart. Wavenumbers are with the slab held still, so by the reduced mass the stretch of a bond to one of its atoms is too low, by up to about half where that atom is much the lighter. The layer is held still too, so the stretch of a heavy atom's bond to one of its light atoms can be several times too low. The layer's copies are spectators, and whatever the equation names is added to them. Every structure has that same count, which stay whole on the slab but are arranged anew, and its energy is taken against the layer alone, as its own search arranged it, which needn't be the lowest way. What is added can squeeze the spectators into the rest of a small cell, which can cost more than on a wide face at this coverage. Only a metal atom that is added, bare or in a complex, may bond to spectators, and not if one of its ligands is their like. Any other bond to one counts as another species, and so as another step. Whether such a layer would form, or last at a process's temperature, isn't tested here.", "the_layer_alone_in_rev-vdW-DF2": {"copies_by_their_bonds": {"C to 1 Al": 5}}, "known_errors": ["Against 9 binding energies of H, O and small molecules on Ru, Rh and Ir, derived from measurements, the mean absolute error was 0.33 eV (29% of the mean size) in rev-vdW-DF2, 0.49 (43%) in r²SCAN+rVV10, 0.33 (29%) in optB88-vdW and 0.29 (25%) in RPBE. In rev-vdW-DF2, all of them were too strong. RPBE's error is mostly that of NH₃ and two alkanes, which it binds too weakly or not at all. In rev-vdW-DF2, 7 differences between them of over 0.2 eV (0.61 on average) were 25% off, and 100% had the right sign. So rev-vdW-DF2 missed our pass mark (0.2 eV and 25%, with differences under 50% off and 85% right in sign). Trends between faces are barely tested. No measured case had a halogen, a precursor or a large ligand, or was on Mo or a compound.", "In all 26 whole reactions that were checked against tabulated enthalpies (of metal halides, carbonyls and RuO₄), all four methods put the way from the gaseous precursor to the film too far uphill, by a mean 1.6 to 1.9 eV a molecule (47% to 57% of the mean size). Their spread doesn't show this error, and how it's shared among the steps is unknown.", "That check is of clean faces. Among spectators only two values were checked, water's binding among O on Ru and CO's barrier to burning among O on Rh (with 0.44 of a layer, against the measured 0.5), and the mean absolute error was 0.18 eV (20% of the mean size) in rev-vdW-DF2, 0.33 (37%) in r²SCAN+rVV10, 0.18 (21%) in optB88-vdW and 0.27 (30%) in RPBE. These are too few for a pass.", "A lower arrangement may exist. A fragment that is no step's reactant has seldom had such a start.", "Of 161 random states and tops on covered faces, a search twice as long from another seed found one lower by over 0.1 eV for 29 (18%), by 1.12 eV at most, and only a higher one for 25. It found one for 1 of the 2 that had none.", "In 14 random cases with no spin in the narrower cells, VASP's r²SCAN+rVV10 gave the saddles' heights over their two ends within 0.008 eV of this program's on average (1.0% of their mean size), and 0.04 eV at worst."], "search": "The learned potential PET-MAD relaxed 56 starts, and then 96 changes to the lowest. The starts brought the free molecule down onto the layer or into a hole in it, or took its poses from the clean face, so a lower form may lie behind a barrier. Some were set aside, as two spectators came within bonding distance (7 starts); one of the slab's atoms left its site (5 starts); it broke up (2 starts). Another learned potential relaxed the lowest again. DFT relaxed 6 of the proposed structures.", "reaction": "TaI5(g) → TaI5*", "its_energy_eV": {"covered": {"rev-vdW-DF2": -0.57, "r²SCAN+rVV10": -0.66, "optB88-vdW": -0.88, "RPBE": 1.38, "range": "2.26 eV, 259% of their mean size (0.31 eV without RPBE)", "signs": "differ, but only by RPBE's"}, "clean": {"rev-vdW-DF2": -2.69, "r²SCAN+rVV10": -2.89, "optB88-vdW": -2.66, "RPBE": -1.1}}, "rise_from_the_clean_face_eV": {"rev-vdW-DF2": 2.12, "r²SCAN+rVV10": 2.22, "optB88-vdW": 1.79, "RPBE": 2.48, "range": "0.69 eV, 32% of their mean size (0.43 eV without RPBE)", "signs": "agree"}, "entrance": {"about": "A rough estimate of what it costs to get through the layer. PET-MAD pressed the molecule through the layer onto the slab and lifted it off in several ways, and DFT relaxed only the highest point of the lowest one or two, with the height of its centre held and springs that keep its bonds from stretching far, which can raise it. A point whose layer then moved by over 0.8 Å is passed over, so the easiest way in may be lower. It lay 2.8 Å from the slab. That is no saddle, it includes any rearranging of the layer, and the factor has no entropy.", "above_the_free_molecule_eV": {"r²SCAN+rVV10": 1.48, "optB88-vdW": 1.5, "RPBE": 5.34, "signs": "agree"}, "°C": [200, 300, 400], "log10_Boltzmann_factor": {"rev-vdW-DF2": [-17.3, -14.3, -12.1], "r²SCAN+rVV10": [-15.7, -13.0, -11.1], "optB88-vdW": [-16.0, -13.2, -11.2], "RPBE": [-56.8, -46.9, -40.0], "range": [41.1, 33.9, 28.9], "range_without_RPBE": [1.6, 1.3, 1.0]}}, "in_rev-vdW-DF2": {"bonded": "no bond to the slab", "bonded_on_the_clean_face": "Ta to 3 Al and 1 Ta; I to 2 Al (×2); I to 1 Al (×2)", "bonds_to_the_slab_Å": "none, and the nearest contact is 3.57 Å", "own_bonds_Å": {"Ta1–I2": 2.71, "Ta1–I3": 2.72, "Ta1–I4": 2.67, "Ta1–I5": 2.62, "Ta1–I6": 2.72}, "bader_charge_e": -0.12, "bader_charges_e": {"Ta1": 1.68, "I2": -0.38, "I3": -0.38, "I4": -0.35, "I5": -0.3, "I6": -0.4}, "work_function_eV": {"the_layer_alone": 4.43, "with_it": 4.68}, "wavenumbers_cm-1": "13 17 20 22 25 27 36 48 71 72 74 86 92 124 157 183 191 210", "to_the_nearest_spectators_Å": ["I3–H(l) 3.05", "I2–H(l) 3.09", "I4–H(l) 3.17"], "structure_Å": "Ta1 0.00 0.00 5.65; I2 2.33 -1.24 6.27; I3 -2.44 0.79 4.76; I4 -1.23 -1.58 7.41; I5 0.66 2.31 6.69; I6 0.68 -0.23 3.02; H(l) -4.23 1.22 2.32; H(l) 2.74 -3.88 4.71; H(l) -2.56 -2.59 4.72"}, "notes": ["TaI5* is bound differently on the clean face (Ta to 3 Al and 1 Ta; I to 2 Al (×2); I to 1 Al (×2)), so the two faces' values are of unlike states."], "doubts": ["Some of these results are doubtful; see the notes after them."], "notes_on_the_results": {"doubts": ["In rev-vdW-DF2 1 of 5 starts of TaI5* on the clean face didn't stay as they were. The lowest of those became TaI4* + I*, 1.18 eV below the given state, which may be short-lived."]}, "run_times": ["a search for a fragment's layers with the learned potential PET-MAD (214 atoms): 9,356 s on 16 vCPUs (AMD EPYC).", "anneals by molecular dynamics, and relaxations with a learned potential, and not DFT (149 atoms): 115 s on one shared H100.", "relaxations with a learned potential, and not DFT, 2 runs (149 to 155 atoms): 2 s each on one shared H100.", "rev-vdW-DF2 relaxation of a slab in our DFT code, 11 runs (149 to 155 atoms): 161 to 877 s each on 16 vCPUs (AMD EPYC, Intel Xeon).", "rev-vdW-DF2 single point on a slab in our DFT code, with a search for lower electronic states, 5 runs (149 to 155 atoms): 29 to 1,073 s each on 16 vCPUs (AMD EPYC, Intel Xeon).", "a search for a fragment's poses with the learned potential PET-MAD (90 atoms): 703 s on 16 vCPUs (Intel Xeon).", "a search for a fragment's poses among spectators with the learned potential PET-MAD (155 atoms): 2,587 s on 16 vCPUs (AMD EPYC).", "r²SCAN+rVV10 single point on a slab in our DFT code, with a search for lower electronic states, 3 runs (149 to 155 atoms): 186 to 434 s each on 16 vCPUs (AMD EPYC, Intel Xeon).", "optB88-vdW single point on a slab in our DFT code, with a search for lower electronic states, 3 runs (149 to 155 atoms): 74 to 111 s each on 16 vCPUs (AMD EPYC, Intel Xeon).", "RPBE single point on a slab in our DFT code, with a search for lower electronic states, 3 runs (149 to 155 atoms): 44 to 84 s each on 16 vCPUs (AMD EPYC, Intel Xeon).", "rev-vdW-DF2 single point on a slab in our DFT code, with a search for lower electronic states, 2 runs (155 atoms): 191 to 194 s each on 32 vCPUs (AMD EPYC).", "rev-vdW-DF2 force constants of an adsorbate by finite differences in our DFT code (155 atoms): 1,962 s on 16 vCPUs (Intel Xeon).", "rev-vdW-DF2 relaxation with a molecule's height held in our DFT code, with the learned potential PET-MAD choosing the steps, 2 runs (155 atoms): 282 to 638 s each on 16 vCPUs (AMD EPYC, Intel Xeon).", "r²SCAN+rVV10 single point on a slab in our DFT code, with a search for lower electronic states (155 atoms): 598 s on 32 vCPUs (Intel Xeon).", "optB88-vdW single point on a slab in our DFT code, with a search for lower electronic states (155 atoms): 201 s on 32 vCPUs (AMD EPYC).", "RPBE single point on a slab in our DFT code, with a search for lower electronic states (155 atoms): 108 s on 32 vCPUs (AMD EPYC)."]}